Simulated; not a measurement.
{"material": "amorphous Ge₁₇In₁₁Te₄₆Se₂₆", "family": "selector and phase-change alloys", "design": {"base": "Te", "second": "Se", "second_percent": 26, "third": "Ge", "third_percent": 17, "fourth": "In", "fourth_percent": 11}, "nominal_atomic_percent": {"Ge": 17.0, "In": 11.0, "Se": 26.0, "Te": 46.0}, "method": "One cell of this glass, which learned potentials quenched from the melt and DFT then relaxed. One cell's values scatter about the glass's. The melts were cooled under a load, which was chosen to bring six trial glasses near their measured densities. So fast a quench leaves more disorder than a real glass has, and the composition may really crystallise or unmix. VASP then calculated the cells in r²SCAN+rVV10 at one k-point, without spin. A cell counts as relaxed if no force is over 0.15 eV/Å. A learned potential proposes how the ions follow a strain or a field, and directions in which it slides are pinned. That can leave one cell's modulus a fifth too high. The moduli are Voigt's averages, an upper bound. Neighbours are counted within 0.4 Å of the sum of their covalent radii but not across four-membered rings, and their means are over the atoms. The mean bond length averages each kind of bond's median. The formation energy is from the elements' crystals and molecules, whose runs had their own cutoff and k-meshes, with no correction. The electrons' responses are plain r²SCAN's. The spectrum is of independent electrons on a finer mesh, with the empty bands raised by HSE06's shift. Tauc's line is fitted where α is 100,000 to 400,000 per cm. The index is at 1550 nm, from that spectrum alone. The index leaves out the defects' absorption, below the Tauc gap or under 0.25 eV in r²SCAN. A nearly gapless cell's index can be a fifth from the others'.", "check_against_measurements": {"summary": "Against measurements on chalcogenide films and glasses, this method's mean error, and its root-mean-square error in a change, were: density 3% low and 4% (32 cases, and 1 with no value); Young's modulus 14% low and 20% (32 cases); index 7% high and 11% (18 cases); dielectric constant κ 4% high and 24% (8 cases, and 2 with no value); Tauc gap 22% low and 29% (27 cases). Over amorphous materials of all sorts, they were 1% high and 2% for 50 bond lengths, and 1% high and 13% for 53 coordination numbers. Between like materials the Tauc gap did no better than predicting no change. There were too few cases to judge dielectric constant κ. No formation energy or thermal conductivity was compared.", "properties": {"density": {"bar": "met", "least_change_taken_as_resolved": "10%"}, "Young's modulus": {"bar": "missed, with an error in a change of 20%, against a bar of 13% and 44% for predicting no change", "least_change_taken_as_resolved": "22%"}, "refractive index": {"bar": "missed, with an error in a change of 11%, against a bar of 3.5% and 22% for predicting no change", "least_change_taken_as_resolved": "13%"}, "mean bond length": {"bar": "missed, with an error in a change of 2.7% among films, against a bar of 2% and 22% for predicting no change", "least_change_taken_as_resolved": "4%"}, "mean coordination number": {"bar": "missed, with an error in a change of 13% (15% among films), against a bar of 10% and 69% for predicting no change", "least_change_taken_as_resolved": "17%"}}, "failed": {"Tauc gap, between like materials": "an error in a change of 29%, against a bar of 9% and 24% for predicting no change"}}, "atoms_in_the_cell": {"Ge": 17, "In": 12, "Se": 26, "Te": 47}, "density_g_per_cm3": 5.282, "youngs_modulus_gpa": 20.411, "mean_coordination": 2.765, "mean_bond_length_angstrom": 2.649, "formation_energy_ev_per_atom": -0.136, "bulk_modulus_gpa": 16.741, "shear_modulus_gpa": 7.87, "failures": [], "structure_from_the_learned_potential": {"cubic_cell_side_angstrom": 14.855, "positions_angstrom": {"Ge": [[14.463, 2.3, 10.217], [11.234, 12.415, 8.377], [13.693, 5.238, 8.914], [12.606, 13.728, 0.25], [10.645, 4.67, 11.222], [0.132, 0.213, 6.993], [2.399, 3.736, 13.309], [4.879, 8.942, 12.777], [4.271, 6.022, 6.767], [13.414, 7.775, 13.928], [1.959, 0.137, 3.673], [3.653, 13.305, 6.269], [6.461, 14.123, 2.073], [9.891, 13.734, 3.054], [7.77, 5.67, 5.706], [8.119, 9.795, 12.859], [11.224, 10.692, 13.891]], "In": [[7.138, 13.169, 10.692], [2.42, 7.496, 14.184], [2.722, 1.783, 1.725], [14.329, 12.837, 9.704], [13.929, 10.855, 6.23], [0.804, 10.134, 12.472], [8.482, 1.835, 4.785], [7.169, 8.611, 6.556], [7.097, 5.092, 9.368], [5.721, 2.453, 13.863], [0.435, 0.775, 13.609], [13.36, 1.777, 2.33]], "Se": [[8.753, 4.31, 3.821], [0.722, 12.606, 7.35], [8.634, 14.705, 1.285], [12.255, 14.394, 9.179], [13.294, 1.447, 12.094], [3.953, 3.847, 0.656], [2.784, 1.376, 12.676], [12.474, 10.879, 9.748], [0.438, 2.605, 0.686], [11.478, 12.917, 13.166], [11.72, 1.033, 0.454], [10.299, 9.636, 11.974], [11.613, 12.025, 6.072], [0.08, 13.481, 0.122], [2.884, 8.281, 11.652], [1.22, 12.43, 11.505], [9.828, 10.407, 0.989], [10.705, 0.593, 4.445], [14.137, 8.149, 11.705], [5.727, 7.19, 8.327], [13.389, 10.047, 14.7], [0.248, 4.554, 10.762], [6.094, 0.802, 3.962], [6.641, 8.989, 11.207], [5.553, 4.517, 5.507], [9.493, 9.01, 7.567]], "Te": [[8.332, 5.672, 11.792], [3.032, 7.962, 5.385], [8.662, 11.865, 4.418], [4.08, 10.668, 8.98], [2.294, 4.085, 4.014], [9.058, 4.165, 7.616], [7.438, 12.264, 13.329], [4.807, 3.316, 9.498], [8.092, 3.506, 0.101], [5.155, 6.949, 14.518], [2.043, 10.164, 0.221], [4.555, 11.224, 14.034], [14.821, 3.391, 5.416], [4.688, 14.835, 0.236], [11.621, 6.556, 9.71], [4.582, 7.742, 3.022], [7.242, 8.297, 3.695], [6.547, 4.207, 2.291], [5.097, 10.602, 6.431], [8.637, 12.217, 8.522], [6.901, 1.135, 11.398], [14.271, 14.501, 3.876], [4.57, 13.29, 9.522], [10.738, 8.713, 3.708], [10.478, 2.264, 10.231], [12.767, 4.114, 3.775], [12.029, 4.28, 13.422], [2.55, 4.985, 8.405], [11.142, 6.648, 14.488], [1.512, 6.566, 3.104], [2.635, 1.065, 6.049], [9.378, 1.291, 12.58], [13.968, 8.961, 8.328], [6.48, 11.585, 2.757], [3.123, 12.7, 3.628], [0.127, 10.165, 3.744], [12.874, 2.872, 8.136], [8.033, 8.592, 0.274], [4.716, 4.631, 11.999], [0.21, 6.555, 7.09], [11.927, 12.274, 2.317], [7.558, 1.667, 7.377], [0.235, 6.066, 0.176], [1.425, 0.693, 9.462], [6.254, 14.072, 6.058], [10.727, 7.326, 6.112], [13.356, 7.935, 3.317]]}}, "structure_relaxed_by_dft": {"cubic_cell_side_angstrom": 14.966, "positions_angstrom": {"Ge": [[14.469, 2.27, 10.314], [11.404, 12.511, 8.473], [13.778, 5.271, 9.019], [12.64, 13.81, 0.267], [10.736, 4.768, 11.314], [0.098, 0.252, 7.004], [2.413, 3.655, 13.29], [4.98, 9.044, 12.777], [4.246, 6.043, 6.874], [13.542, 7.843, 14.119], [1.996, 0.13, 3.675], [3.598, 13.42, 6.244], [6.524, 14.301, 2.067], [9.971, 13.874, 3.049], [7.633, 5.696, 5.709], [8.211, 9.94, 12.933], [11.341, 10.743, 13.979]], "In": [[7.255, 13.27, 10.791], [2.595, 7.531, 14.259], [2.692, 1.801, 1.704], [14.583, 13.05, 9.784], [14.054, 10.948, 6.308], [0.841, 10.128, 12.59], [8.531, 1.848, 4.719], [7.168, 8.724, 6.786], [7.142, 5.124, 9.447], [5.729, 2.425, 13.917], [0.401, 0.715, 13.678], [13.43, 1.741, 2.361]], "Se": [[8.631, 4.351, 3.776], [0.751, 12.75, 7.361], [8.7, 0.054, 1.365], [12.396, 14.515, 9.224], [13.325, 1.424, 12.213], [3.891, 3.846, 0.528], [2.783, 1.277, 12.743], [12.745, 11.039, 9.844], [0.376, 2.532, 0.657], [11.441, 12.999, 13.339], [11.776, 1.011, 0.469], [10.395, 9.778, 12.028], [11.696, 12.081, 6.172], [14.946, 13.463, 14.958], [2.97, 8.32, 11.704], [1.398, 12.38, 11.551], [9.967, 10.385, 0.946], [10.777, 0.559, 4.522], [14.377, 7.997, 11.92], [5.687, 7.214, 8.47], [13.59, 10.182, 14.689], [0.145, 4.517, 10.882], [6.125, 0.776, 4.053], [6.745, 9.236, 11.204], [5.49, 4.416, 5.726], [9.59, 9.067, 7.609]], "Te": [[8.412, 5.823, 11.841], [3.094, 7.953, 5.421], [8.559, 12.141, 4.464], [3.874, 11.034, 9.202], [2.255, 4.006, 4.018], [9.071, 4.259, 7.571], [7.499, 12.392, 13.46], [4.881, 3.299, 9.524], [8.114, 3.373, 0.13], [5.351, 7.019, 14.486], [2.132, 10.166, 0.225], [4.616, 11.286, 14.112], [14.806, 3.375, 5.393], [4.734, 14.958, 0.262], [11.697, 6.635, 9.756], [4.702, 7.691, 3.174], [7.181, 8.727, 3.916], [6.439, 4.147, 2.257], [5.212, 10.855, 6.754], [8.785, 12.312, 8.624], [7.033, 1.153, 11.492], [14.429, 14.581, 3.885], [4.662, 13.596, 9.7], [10.832, 8.485, 3.699], [10.567, 2.351, 10.332], [12.834, 4.158, 3.679], [12.059, 4.386, 13.564], [2.509, 4.995, 8.475], [11.254, 6.77, 14.68], [1.584, 6.411, 2.833], [2.654, 1.093, 6.064], [9.48, 1.377, 12.726], [14.082, 9.07, 8.443], [6.58, 11.729, 2.612], [3.116, 12.76, 3.631], [0.092, 10.385, 3.765], [12.95, 2.898, 8.2], [8.102, 8.646, 0.202], [4.759, 4.571, 12.032], [0.217, 6.568, 7.226], [12.003, 12.381, 2.379], [7.802, 1.702, 7.409], [0.4, 6.054, 0.15], [1.357, 0.697, 9.504], [6.3, 14.128, 6.165], [10.728, 7.274, 6.175], [13.538, 8.068, 3.477]]}}, "run_times": ["melt and quench on a learned NEP in LAMMPS, and an anneal on PET-MAD-S 1.6, 6 runs (98 to 102 atoms): 1,109 to 1,577 s each on 4 vCPUs (AMD EPYC).", "r²SCAN+rVV10 relaxation in VASP, 6 runs (98 to 102 atoms): 630 to 1,327 s each on 16 vCPUs (AMD EPYC, Intel Xeon).", "r²SCAN response to a field in VASP, 4 runs (98 to 102 atoms): 2,803 to 3,778 s each on 16 vCPUs (AMD EPYC, Intel Xeon).", "r²SCAN+rVV10 elastic constants in VASP, 6 runs (98 to 102 atoms): 1,057 to 4,862 s each on 16 vCPUs (AMD EPYC).", "HSE06 levels in VASP, 4 runs (98 to 102 atoms): 203 to 304 s each on 16 vCPUs (AMD EPYC, Intel Xeon).", "r²SCAN optical spectrum in VASP, 4 runs (98 to 102 atoms): 518 to 1,198 s each on 16 vCPUs (AMD EPYC, Intel Xeon).", "r²SCAN+rVV10 force constants in VASP, 3 runs (98 to 102 atoms): 939 to 1,579 s each on 16 vCPUs (AMD EPYC)."]}